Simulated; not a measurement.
{"formula": "YVO3", "space_group": "C2/c", "property": "phonon spectrum", "method": {"name": "harmonic phonons by finite displacements in r²SCAN+U", "program": "The DFT code for the forces and phonopy 4.13 for the interpolation, with our own scripts for the force constants and sums", "known_error": "In our tests of r²SCAN on magnetic insulators, mostly with a U, the highest optical frequency at Γ, without any longitudinal shift, was typically 1% from the measured one and at worst 35% (17 crystals), and the entropy, which lacks the spins' part, up to 22% too low (4)."}, "notes": ["The force constants are from frozen waves at 8 distinct wavevectors, on a superlattice that is at least 11 Å across.", "Its magnetic state has less symmetry than its space group, as has any distortion that comes with it, which can split modes, and where it makes two kinds of one named point, the softer is listed.", "The LO–TO splitting is from Born charges and ε∞ found by perturbation theory with PBEsol+U, on the crystal as relaxed in PBEsol+U, with a U of 2.4 eV on V, so the longitudinal modes and the highest frequency are less sure than the rest.", "The optical frequencies at Γ are without the shift of the longitudinal modes.", "The sums over the modes are given whether or not the crystal survives to each temperature, and leave out anharmonicity, thermal expansion and the spins' part.", "An instability between the calculated wavevectors could be missed, as could a weak one to a uniform strain.", "The Debye temperature is that of a Debye spectrum with the same mean frequency, and can lie far from the usual one, which rests on the sound waves.", "The dispersion's lines are in the reciprocal axes of the conventional cell, and run from Γ up to the wave that doubles the primitive cell. A point with * is interpolated, which is least sure for the lowest branches, and can make a real mode imaginary. At ζ = 0 the longitudinal modes have their shift for that direction. The moments make some equivalent directions unlike. Each line is only one of those, and its indices don't say which.", "Wavevectors q are in the reciprocal axes of the conventional cell.", "The remaining notes are on the crystal's structure and ground state.", "In our tests on oxides, the gap in r²SCAN with a U missed measured ones by 0.5 eV on average, and was about as often too wide as too narrow.", "r²SCAN+U can choose the wrong magnetic order, or give one to a crystal that really has none."], "caution": "The crystal's structure or ground state is in some doubt; see the notes after the results.", "structure": {"cell": {"a": 9.627, "b": 5.501, "c": 9.219, "beta": 110.49}, "sites": [["Y", "8f", 0.1418, 0.1905, 0.6338], ["V", "4c", 0.25, 0.25, 0], ["V", "4e", 0, 0.2814, 0.25], ["O", "8f", 0.0667, 0.2266, 0.0702], ["O", "8f", 0.1484, 0.4596, 0.8252], ["O", "8f", 0.1706, 0.0411, 0.3653]], "relaxed_in": "r²SCAN+U (U = 1 eV on V)", "starting_structure": "a calculated one from the Alexandria database"}, "values": {"has_imaginary_modes": false, "highest_frequency_cm-1": 713, "optical_frequencies_at_gamma_cm-1": [106, 107, 130, 139, 141, 142, 160, 180, 195, 199, 201, 206, 212, 245, 251, 254, 263, 273, 274, 284, 287, 293, 309, 320, 321, 334, 337, 343, 349, 355, 362, 367, 370, 381, 388, 394, 399, 405, 415, 438, 441, 452, 459, 480, 491, 499, 506, 514, 515, 546, 547, 554, 573, 579, 691, 699, 705], "highest_longitudinal_frequency_at_gamma_cm-1": 712, "frequencies_at_zone_boundary_cm-1": {"q = (0, 0, 1/2)": [60, 63, 75, 76, 125, 128, 151, 152, 161, 162, 177, 177, 202, 202, 214, 215, 231, 231, 245, 245, 261, 263, 290, 293, 319, 319, 328, 332, 334, 334, 349, 352, 357, 360, 367, 372, 386, 389, 398, 402, 417, 420, 428, 428, 466, 469, 499, 501, 511, 511, 528, 531, 546, 547, 564, 566, 691, 692, 702, 705], "q = (1, 0, 0)": [71, 82, 95, 109, 128, 140, 142, 144, 153, 157, 158, 169, 190, 193, 217, 224, 231, 234, 239, 245, 250, 254, 260, 266, 269, 288, 301, 306, 309, 342, 354, 362, 367, 374, 375, 379, 385, 393, 401, 418, 429, 438, 456, 463, 469, 474, 486, 486, 519, 519, 536, 540, 543, 557, 566, 571, 611, 689, 702, 708], "q = (1/2, 1/2, 1/2)": [85, 92, 107, 109, 114, 124, 126, 140, 155, 156, 164, 186, 206, 209, 226, 227, 244, 252, 253, 258, 276, 280, 286, 290, 290, 294, 316, 318, 322, 335, 337, 349, 353, 361, 372, 378, 389, 400, 418, 420, 427, 438, 448, 449, 463, 482, 490, 494, 507, 518, 522, 524, 538, 551, 560, 588, 654, 667, 703, 703], "q = (1, 0, 1/2)": [86, 86, 98, 99, 121, 122, 138, 139, 153, 154, 162, 165, 198, 201, 211, 212, 222, 228, 246, 253, 253, 254, 270, 272, 281, 285, 310, 312, 327, 329, 342, 344, 356, 359, 379, 384, 399, 400, 413, 416, 427, 429, 465, 468, 469, 471, 497, 498, 508, 511, 529, 529, 554, 557, 561, 562, 650, 658, 707, 709], "q = (1/2, 1/2, 0)": [97, 100, 103, 119, 120, 131, 133, 144, 145, 163, 165, 179, 199, 203, 228, 231, 236, 249, 254, 263, 273, 277, 280, 289, 298, 300, 309, 314, 323, 329, 335, 348, 357, 368, 372, 382, 388, 398, 407, 411, 430, 444, 447, 449, 457, 481, 484, 496, 513, 518, 526, 534, 542, 545, 563, 571, 666, 670, 692, 704]}, "dispersion_cm-1": {"(ζ, 0, 0)": {"ζ = 0": [0, 0, 0, 106, 107, 130, 139, 141, 142, 160, 180, 195, 199, 201, 206, 219, 248, 251, 254, 265, 273, 274, 284, 287, 293, 309, 320, 321, 335, 341, 344, 355, 361, 366, 367, 370, 383, 388, 394, 399, 415, 438, 441, 448, 452, 480, 489, 491, 506, 513, 514, 545, 546, 547, 554, 574, 664, 691, 699, 705], "ζ = 1/2*": [53, 68, 94, 113, 120, 122, 136, 146, 156, 157, 168, 168, 193, 199, 210, 215, 234, 240, 252, 255, 258, 263, 269, 277, 293, 301, 311, 316, 327, 339, 346, 354, 357, 370, 373, 379, 385, 396, 401, 414, 417, 423, 441, 449, 467, 478, 491, 496, 511, 522, 523, 535, 551, 555, 557, 563, 660, 677, 701, 708], "ζ = 1": [71, 82, 95, 109, 128, 140, 142, 144, 153, 157, 158, 169, 190, 193, 217, 224, 231, 234, 239, 245, 250, 254, 260, 266, 269, 288, 301, 306, 309, 342, 354, 362, 367, 374, 375, 379, 385, 393, 401, 418, 429, 438, 456, 463, 469, 474, 486, 486, 519, 519, 536, 540, 543, 557, 566, 571, 611, 689, 702, 708]}, "(0, ζ, 0)": {"ζ = 0": [0, 0, 0, 106, 107, 130, 139, 141, 142, 160, 180, 199, 201, 206, 212, 223, 245, 251, 254, 263, 274, 278, 284, 287, 293, 309, 320, 321, 334, 338, 344, 354, 355, 366, 370, 381, 386, 388, 394, 401, 405, 438, 441, 452, 459, 474, 480, 491, 499, 506, 514, 516, 547, 554, 556, 579, 671, 691, 699, 712], "ζ = 1/2*": [77, 93, 116, 117, 126, 129, 134, 140, 142, 160, 172, 174, 182, 202, 215, 226, 240, 244, 264, 266, 276, 285, 287, 289, 297, 304, 307, 308, 327, 337, 341, 345, 361, 363, 367, 382, 392, 406, 411, 421, 425, 432, 452, 457, 460, 467, 480, 491, 513, 516, 522, 527, 544, 551, 557, 581, 655, 674, 692, 713], "ζ = 1": [71, 82, 95, 109, 128, 140, 142, 144, 153, 157, 158, 169, 190, 193, 217, 224, 231, 234, 239, 245, 250, 254, 260, 266, 269, 288, 301, 306, 309, 342, 354, 362, 367, 374, 375, 379, 385, 393, 401, 418, 429, 438, 456, 463, 469, 474, 486, 486, 519, 519, 536, 540, 543, 557, 566, 571, 611, 689, 702, 708]}, "(0, 0, ζ)": {"ζ = 0": [0, 0, 0, 106, 107, 130, 139, 142, 144, 160, 180, 195, 201, 206, 212, 222, 251, 253, 254, 263, 273, 274, 284, 287, 293, 309, 321, 327, 335, 338, 345, 349, 355, 362, 370, 371, 388, 394, 397, 399, 415, 423, 438, 441, 452, 480, 490, 491, 506, 513, 514, 545, 547, 547, 554, 574, 675, 691, 699, 705], "ζ = 1/4*": [34, 37, 69, 93, 99, 135, 146, 151, 155, 157, 176, 192, 195, 210, 213, 221, 235, 245, 247, 259, 261, 264, 288, 298, 302, 318, 322, 329, 337, 338, 346, 349, 355, 363, 367, 372, 386, 392, 397, 402, 411, 423, 433, 435, 457, 477, 490, 504, 506, 513, 517, 541, 545, 548, 557, 572, 682, 692, 700, 706], "ζ = 1/2": [60, 63, 75, 76, 125, 128, 151, 152, 161, 162, 177, 177, 202, 202, 214, 215, 231, 231, 245, 245, 261, 263, 290, 293, 319, 319, 328, 332, 334, 334, 349, 352, 357, 360, 367, 372, 386, 389, 398, 402, 417, 420, 428, 428, 466, 469, 499, 501, 511, 511, 528, 531, 546, 547, 564, 566, 691, 692, 702, 705]}}, "density_of_states": {"bin_width_cm-1": 40, "percent_of_modes": [0, 2, 6, 9, 5, 7, 9, 9, 8, 9, 7, 6, 7, 7, 3, 0, 3, 4]}, "mean_frequency_cm-1": 348, "mean_frequency_by_element_cm-1": {"Y": 175, "V": 308, "O": 418}, "debye_temperature_of_the_mean_frequency_K": 667, "widest_gap_cm-1": 22, "branch_groups": [{"branches": 56, "range_cm-1": [0, 589], "kinetic_energy_percent": {"O": 58, "Y": 21, "V": 21}}, {"branches": 4, "range_cm-1": [611, 713], "kinetic_energy_percent": {"O": 92}}], "zero_point_energy_meV_per_atom": 64.6, "vibrational_free_energy_meV_per_atom": {"50 K": 65, "100 K": 63, "200 K": 55, "298 K": 40, "600 K": -44, "1000 K": -211}, "vibrational_entropy_J_per_K_mol_atoms": {"50 K": 0.9, "100 K": 3.9, "200 K": 11.6, "298 K": 18.6, "600 K": 33.7, "1000 K": 45.9}, "isochoric_heat_capacity_J_per_K_mol_atoms": {"50 K": 2.2, "100 K": 7.2, "200 K": 15.3, "298 K": 19.4, "600 K": 23.3, "1000 K": 24.3}, "isochoric_specific_heat_at_298_K_J_per_g_K": 0.517, "mean_on_site_force_constant_N_per_m": {"Y": 204, "V": 329, "O": 185}, "rms_displacement_along_one_axis_at_298_K_Å": {"Y": 0.071, "V": 0.059, "O": 0.079}, "rms_displacement_along_one_axis_at_0_K_Å": {"Y": 0.037, "V": 0.036, "O": 0.055}, "rms_displacement_by_axis_at_298_K_Å": {"Y": {"a": 0.072, "b": 0.072, "c": 0.072}, "V": {"a": 0.06, "b": 0.058, "c": 0.06}, "O": {"a": 0.079, "b": 0.08, "c": 0.078}}}, "ground_state": {"method": "r²SCAN+U", "program": "dft", "energy_above_hull_meV_per_atom": 50, "magnetic_order": "antiferromagnetic"}, "notes_on_the_results": {"notes": ["The zone's boundary is listed only where a wave doubles the cell. The softest mode there has 54% of its kinetic energy on Y, 25% on O and 21% on V. Y moves furthest.", "The forces are those of its calculated antiferromagnetic order at 0 K.", "The remaining notes are on the crystal's structure and ground state.", "The crystal lies 50 meV per atom above another structure of this formula, a measured one (COD 1531189) in space group Pnma.", "In its magnetic order, a distortion strains the crystal by up to 0.2%, which is averaged out in the structure that is given."]}, "run_times": {"this_property": ["r²SCAN+U single point, 290 runs (spin-polarised): from 58 s (40 atoms, 72 k-points) to 4.6 min (80 atoms, 36 k-points) on 16 vCPUs, summing to 13 h.", "PBEsol+U single point, 3 runs (40 atoms, spin-polarised): from 15 s (24 k-points) to 51 s (96 k-points) on 16 vCPUs (AMD EPYC), summing to 87 s.", "PBEsol+U search for the lowest filling of the orbitals (40 atoms, 8 k-points, spin-polarised, light settings): 7.3 min on 4 vCPUs (AMD EPYC).", "PBEsol+U relaxation (40 atoms, 24 k-points, spin-polarised, 6 steps): 32 s on 16 vCPUs (AMD EPYC).", "PBEsol+U single point with band energies, 2 runs (40 atoms, 96 k-points, spin-polarised): 33 s (bands at 14 k-points) and 67 s (bands at 68 k-points) on 16 vCPUs (AMD EPYC).", "PBEsol+U DFPT permittivity and Born charges with their ground state (40 atoms, 54 k-points, further k-points of its own for the field's response, spin-polarised): 5.2 min on 16 vCPUs (AMD EPYC).", "phonopy, phonon spectrum and thermal properties from given force constants (20 atoms): 12 s on 4 vCPUs (AMD EPYC).", "phonopy, phonon density of states from given force constants (20 atoms): 6 s on 4 vCPUs (AMD EPYC).", "phonopy, phonon dispersion from given force constants (20 atoms): 2 s on 4 vCPUs (AMD EPYC).", "Together these used 204 vCPU-hours."]}}